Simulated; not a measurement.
{"formula": "CaLa2As3", "space_group": "P-3m1", "property": "optical response and colour of a metal", "method": {"name": "r²SCAN+rVV10", "program": "dft", "known_error": "In our tests on 21 metals, its reflectance near 633 nm missed the measured one by 4 percentage points in the median, but by 19 to 28 in copper, TiN and AuAl₂, and in an earlier test by 38 in VN."}, "notes": ["The spectrum is that of independent particles, without local fields or spin–orbit coupling. The free electrons' damping isn't calculated, but taken as 0.1 eV. The transitions between bands are smeared by 0.1 eV, and their lifetimes, which would smooth peaks and dips, are left out.", "A reflectance is a flat surface's at normal incidence, and the colour is that of its mirror reflection in daylight. They and ε are means over polarisations. The film is free-standing and has that mean ε, and the sunlight is AM1.5G. The sphere is far smaller than the wavelength, and a value for a range is a mean over photon energy. The dip is the lowest clear local minimum from 390 to 750 nm, and its place is only rough.", "r²SCAN+rVV10 misplaces the f levels of La, so the transitions from or to them are unreliable.", "The lowest plasmon is taken as the first energy at which ε₁ rises through zero with an ε₂ under 2, or under 5 if that zero is sharp. The strongest peak of energy loss can lie far higher. Over 8 eV ε₁ often grazes zero, so the plasmon can be many eV wide, and another zero could have counted. Its energy hasn't been tested against measurement."], "structure": {"cell": {"a": 4.351, "c": 10.478}, "sites": [["Ca", "1a", 0, 0, 0], ["La", "2d", "1/3", "2/3", 0.3255], ["As", "1b", 0, 0, 0.5], ["As", "2d", "1/3", "2/3", 0.8345]], "relaxed_in": "r²SCAN+rVV10", "starting_structure": "a calculated one from the Alexandria database"}, "values": {"unscreened_plasma_energy_of_free_electrons_eV": 2.59, "least_unscreened_plasma_energy_over_polarisations_eV": 2.3, "polarisation_of_plasmon_and_onset": "across c", "lowest_plasmon_eV": 10.37, "interband_onset_eV": null, "reflectance_percent": {"450 nm": 27, "550 nm": 22, "633 nm": 26, "650 nm": 26}, "permittivity_at_633_nm": {"ε1": 3.3, "ε2": 5.6}, "dip_in_reflectance": {"wavelength_nm": 540, "reflectance_percent": 22}, "interband_ε2": {"0.5 eV": 37, "0.75 eV": 16, "1 eV": 5.8, "1.25 eV": 5.7, "1.5 eV": 5.8, "2 eV": 5.3, "3 eV": 6.0, "5 eV": 7.4}, "colour_CIELAB": {"L*": 55, "a*": 6, "b*": -6, "C*": 8}, "sunlight_absorbed_by_an_opaque_piece_percent": 65, "daylight_through_a_10_nm_film_percent": 62, "width_of_hyperbolic_range_eV": 0.0, "absorption_of_a_small_sphere_in_water_um2_per_um3": {"400 to 700 nm": 14, "700 to 1350 nm": 14}, "mean_interband_ε2_from_800_to_2500_nm": 12}, "ground_state": {"method": "r²SCAN+rVV10", "program": "dft", "energy_above_hull_meV_per_atom": 114, "magnetic_order": "none"}, "notes_on_the_results": {"notes": ["The free electrons' plasma energy is 2.59 eV (2.7 across c and 2.3 along c). The plasmon is given for light polarised across c, where the crystal conducts best. That polarisation's ε₁ first rises through zero at 1.22 eV, but with an ε₂ of 6.2 that is too damped to count as a plasmon. The lowest zero that is sharp, or has little loss, is the plasmon at 10.37 eV.", "Up to 8 eV, the mean ε₂ of the transitions between bands has local peaks of 8.5 at 3.6 eV and 8.6 at 5.4 eV. For light polarised across c, the ε₂ of the transitions between bands is already over 1 at 0.3 eV, the lowest energy that is looked at, so no onset is given. A clear window, in which it stays under 1 just above the plasmon, is looked for only where the plasmon lies under 5 eV.", "At 633 nm, depending on the polarisation, it reflects 26% across c and 24% along c, a contrast of 2 points.", "Between 0.5 and 5 eV, a small sphere of it in water absorbs with its most prominent peak at 1.05 eV, where its cross-section for each volume is 17 μm² per μm³ and ε is −2.8 + 6.3i for the polarisation that absorbs most. By 5 eV that cross-section has risen further, to 37. The sphere's plasmon needs ε₁ near −3.5 and a small ε₂.", "From 1.23 eV to 1.29 eV, ε₁ is negative for one polarisation and positive for another. But to count as hyperbolic it has to be larger in size than ε₂ in both, and no such range is 0.05 eV wide. Within that stretch it comes nearest at 1.26 eV, where ε is 0.53 + 6.1i across c and −0.60 + 5.9i along c."]}, "run_times": {"this_property": ["r²SCAN+rVV10 single point with independent-particle optics (6 atoms, 450 k-points, 116 bands, k·p interpolation between the k-points): 2.4 min on 4 vCPUs (Intel Xeon)."]}}